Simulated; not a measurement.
{"formula": "Zr3Si", "space_group": "P4_2/n", "property": "surface energy and work function", "of": {"face": "(1 0 0)", "termination": "Zr, with Si at 0.16 Å and Zr at 0.60 Å beneath it as cut"}, "method": {"name": "r²SCAN on a slab", "program": "dft", "known_error": "In our r²SCAN tests, work functions were 0.2 eV too low on average and up to 0.7 (37 faces of 16 crystals), and five elements' mean surface energies within 21% of measurement; compounds' are untested."}, "notes": ["The surface stress is rough: in our test on one face of a metal, it went from 0.8 to 1.9 N/m with the mesh and the thickness.", "The cut breaks 33.3 Zr–Zr (3.00 to 3.73 Å) and 13.3 Zr–Si (2.80 to 2.86 Å) bonds per nm², for the two new faces together.", "The slab is bare and stoichiometric. A learned potential (PET-OMat) chose its cut and starting positions, from which r²SCAN relaxed it. A reconstruction may have been missed, and no other thickness was tried."], "structure": {"origin_choice": 2, "cell": {"a": 11.025, "c": 5.444}, "sites": [["Zr", "8g", 0.0338, 0.5707, 0.2403], ["Zr", "8g", 0.1121, 0.2223, 0.0275], ["Zr", "8g", 0.1417, 0.6678, 0.7178], ["Si", "8g", 0.0448, 0.2077, 0.5374]], "relaxed_in": "r²SCAN", "starting_structure": "a calculated one from the Materials Project", "slab": {"atoms": 32, "thickness_A": 11.0, "surface_cell": {"a": 5.44, "b": 11.03, "gamma": 90.0}}}, "values": {"surface_energy_J_per_m2": 1.95, "work_function_eV": 3.49, "tensile_surface_stress_averaged_over_directions_N_per_m": 1.5, "outer_atoms_move_out_from_slab_middle_A": {"Zr": -0.13}}, "ground_state": {"method": "r²SCAN", "program": "dft", "energy_above_hull_meV_per_atom": 24, "magnetic_order": "none"}, "run_times": {"this_property": ["The learned potential PET-OMat, first guess at the structure, which DFT may not use (32 atoms): 7 s on 4 vCPUs (Intel Xeon).", "The learned potential PET-OMat, screening and relaxations of candidate slabs, 4 runs: from 35 s (at most 112 atoms, 1 face) to 3.3 min (at most 112 atoms, 12 faces) on 16 vCPUs (Intel Xeon), summing to 6.7 min.", "r²SCAN relaxation in a fixed cell, 4 runs (cell with vacuum): from 77 s (32 atoms, 28 k-points, 6 steps) to 1.7 min (64 atoms, 16 k-points, 6 steps) on 16 vCPUs (AMD EPYC), summing to 5.7 min.", "r²SCAN single point, 3 runs (64 atoms, cell with vacuum): from 65 s (25 k-points) to 3.3 min (40 k-points) on 16 vCPUs, summing to 5.8 min.", "r²SCAN single point, 3 runs (32 atoms): from 2.1 min (300 k-points) to 7.0 min (360 k-points) on 4 vCPUs (Intel Xeon), summing to 14 min.", "r²SCAN single point (32 atoms, 50 k-points, cell with vacuum): 4 s on one H100 GPU.", "Together these used 5.8 vCPU-hours and 4 s of an H100.", "These runs were for 4 cuts of its faces together."]}}